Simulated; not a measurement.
{"formula": "MgPt(BO3)2", "space_group": "R-3", "property": "phonon spectrum", "method": {"name": "harmonic phonons by finite displacements in r²SCAN", "program": "The DFT code for the forces and phonopy 4.13 for the interpolation, with our own scripts for the force constants and sums", "known_error": "In our tests of r²SCAN on insulators without moments, the highest optical frequency at Γ, without any longitudinal shift, was typically 1.3% from the measured one (91 crystals) and the entropy at 298 K 1.2% (62), with nine in ten within about 6 and 4%, but one soft polar mode was 30% too low."}, "notes": ["The force constants are from frozen waves at 4 distinct wavevectors, on a superlattice that is at least 9 Å across.", "The LO–TO splitting is from Born charges and ε∞ found by perturbation theory with r²SCAN.", "The optical frequencies at Γ are without the shift of the longitudinal modes.", "On a superlattice under 10 Å across the displacements may be off by 5% or more, since it has few of the long waves on which they rest.", "The sums over the modes are given whether or not the crystal survives to each temperature, and leave out anharmonicity and thermal expansion.", "An instability between the calculated wavevectors could be missed, as could a weak one to a uniform strain.", "The Debye temperature is that of a Debye spectrum with the same mean frequency, and can lie far from the usual one, which rests on the sound waves.", "The dispersion's lines are in the reciprocal axes of the conventional cell, and run from Γ up to the wave that doubles the primitive cell. A point with * is interpolated, which is least sure for the lowest branches, and can make a real mode imaginary. At ζ = 0 the longitudinal modes have their shift for that direction. On a superlattice under 10 Å across, a low mode with * can be off by half or more, as one was in our test of HfVGe.", "Wavevectors q are in the reciprocal axes of the conventional cell.", "The values leave out spin–orbit coupling.", "The remaining notes are on the crystal's structure and ground state.", "In our tests on compounds of Rh, Ir, Pd, Pt or Au with oxygen or a halogen, the gap in r²SCAN was typically 30 to 50% narrower than HSE06's, which may itself be too wide."], "values": {"has_imaginary_modes": false, "highest_frequency_cm-1": 1382, "optical_frequencies_at_gamma_cm-1": [261, 261, 282, 282, 297, 298, 298, 321, 342, 440, 440, 453, 453, 477, 497, 679, 679, 693, 693, 726, 736, 932, 956, 1235, 1235, 1294, 1294], "highest_longitudinal_frequency_at_gamma_cm-1": 1382, "frequencies_at_zone_boundary_cm-1": {"q = (0, 0, 3/2)": [90, 90, 137, 214, 214, 282, 306, 306, 314, 314, 338, 366, 437, 437, 454, 454, 485, 498, 683, 683, 688, 688, 763, 774, 939, 950, 1241, 1241, 1287, 1287], "q = (1/2, 0, 1/2)": [123, 149, 186, 193, 248, 276, 279, 289, 295, 332, 336, 354, 422, 428, 434, 446, 479, 502, 674, 680, 689, 710, 727, 730, 945, 957, 1248, 1270, 1301, 1358], "q = (0, 1/2, 1)": [126, 148, 178, 212, 254, 256, 274, 302, 307, 319, 361, 373, 408, 415, 436, 447, 474, 491, 670, 684, 685, 706, 724, 741, 946, 958, 1253, 1263, 1286, 1360]}, "dispersion_cm-1": {"(ζ, 0, 0)": {"ζ = 0": [0, 0, 0, 261, 269, 282, 282, 297, 298, 302, 321, 342, 440, 440, 453, 477, 492, 497, 679, 679, 693, 708, 726, 736, 932, 956, 1235, 1294, 1294, 1382], "ζ = 3/4*": [95, 115, 148, 234, 257, 262, 289, 293, 301, 325, 342, 355, 423, 432, 445, 459, 485, 491, 674, 679, 693, 698, 736, 746, 944, 948, 1257, 1271, 1298, 1320], "ζ = 3/2": [126, 148, 178, 212, 254, 256, 274, 302, 307, 319, 361, 373, 408, 415, 436, 447, 474, 491, 670, 684, 685, 706, 724, 741, 946, 958, 1253, 1263, 1286, 1360]}, "(ζ, ζ, 0)": {"ζ = 0": [0, 0, 0, 261, 269, 282, 282, 297, 298, 302, 321, 342, 440, 440, 453, 477, 492, 497, 679, 679, 693, 708, 726, 736, 932, 956, 1235, 1294, 1294, 1382], "ζ = 1/3*": [133, 166, 168, 213, 237, 269, 280, 283, 304, 333, 346, 355, 417, 423, 437, 442, 482, 487, 672, 685, 690, 700, 729, 730, 954, 954, 1253, 1282, 1306, 1330], "ζ = 1/2": [126, 148, 178, 212, 254, 256, 274, 302, 307, 319, 361, 373, 408, 415, 436, 447, 474, 491, 670, 684, 685, 706, 724, 741, 946, 958, 1253, 1263, 1286, 1360]}, "(0, 0, ζ)": {"ζ = 0": [0, 0, 0, 261, 261, 282, 282, 298, 298, 306, 342, 379, 440, 440, 453, 453, 490, 497, 679, 679, 693, 693, 736, 794, 932, 957, 1235, 1235, 1294, 1294], "ζ = 3/4*": [59, 59, 92, 237, 237, 289, 289, 295, 313, 313, 341, 372, 437, 437, 455, 455, 487, 498, 680, 680, 691, 691, 746, 787, 935, 954, 1238, 1238, 1291, 1291], "ζ = 3/2": [90, 90, 137, 214, 214, 282, 306, 306, 314, 314, 338, 366, 437, 437, 454, 454, 485, 498, 683, 683, 688, 688, 763, 774, 939, 950, 1241, 1241, 1287, 1287]}}, "density_of_states": {"bin_width_cm-1": 100, "percent_of_modes": [2, 9, 17, 13, 20, 0, 11, 9, 0, 7, 0, 0, 10, 4]}, "mean_frequency_cm-1": 568, "mean_frequency_by_element_cm-1": {"Mg": 310, "Pt": 207, "B": 901, "O": 560}, "debye_temperature_of_the_mean_frequency_K": 1089, "widest_gap_cm-1": 276, "branch_groups": [{"branches": 12, "range_cm-1": [0, 379], "kinetic_energy_percent": {"O": 51, "Pt": 22, "Mg": 21}}, {"branches": 6, "range_cm-1": [405, 502], "kinetic_energy_percent": {"O": 71, "B": 17}}, {"branches": 4, "range_cm-1": [666, 710], "kinetic_energy_percent": {"O": 92}}, {"branches": 2, "range_cm-1": [722, 794], "kinetic_energy_percent": {"B": 56, "O": 43}}, {"branches": 2, "range_cm-1": [932, 959], "kinetic_energy_percent": {"O": 99}}, {"branches": 4, "range_cm-1": [1235, 1382], "kinetic_energy_percent": {"B": 72, "O": 27}}], "zero_point_energy_meV_per_atom": 105.6, "vibrational_free_energy_meV_per_atom": {"50 K": 106, "100 K": 105, "200 K": 100, "298 K": 90, "600 K": 31, "1000 K": -97}, "vibrational_entropy_J_per_K_mol_atoms": {"50 K": 0.4, "100 K": 2.1, "200 K": 7.1, "298 K": 12.2, "600 K": 24.8, "1000 K": 36.2}, "isochoric_heat_capacity_J_per_K_mol_atoms": {"50 K": 1.1, "100 K": 4.3, "200 K": 10.7, "298 K": 14.8, "600 K": 20.8, "1000 K": 23.2}, "isochoric_specific_heat_at_298_K_J_per_g_K": 0.44, "mean_on_site_force_constant_N_per_m": {"Mg": 149, "Pt": 725, "B": 620, "O": 376}, "rms_displacement_along_one_axis_at_298_K_Å": {"Mg": 0.07, "Pt": 0.048, "B": 0.064, "O": 0.069}, "rms_displacement_along_one_axis_at_0_K_Å": {"Mg": 0.049, "Pt": 0.024, "B": 0.049, "O": 0.051}, "rms_displacement_by_axis_at_298_K_Å": {"Mg": {"c": 0.071, "perpendicular to c": 0.069}, "Pt": {"c": 0.054, "perpendicular to c": 0.045}, "B": {"c": 0.072, "perpendicular to c": 0.06}, "O": {"c": 0.08, "perpendicular to c": 0.063}}}, "structure": {"cell": {"a": 4.661, "c": 14.709}, "sites": [["Mg", "3a", 0, 0, 0], ["Pt", "3b", 0, 0, 0.5], ["B", "6c", 0, 0, 0.2441], ["O", "18f", 0.0046, 0.2971, 0.2469]], "relaxed_in": "r²SCAN", "starting_structure": "a calculated one, made by putting other elements into a structure from the Materials Project or the Crystallography Open Database and relaxing it with the learned potential PET-OMat"}, "ground_state": {"method": "r²SCAN", "program": "dft", "energy_above_hull_meV_per_atom": 1, "magnetic_order": "none"}, "notes_on_the_results": {"notes": ["The zone's boundary is listed only where a wave doubles the cell. The softest mode there has 70% of its kinetic energy on Pt and 25% on O, and moves the atoms mostly perpendicular to c. Pt moves furthest."]}, "run_times": {"this_property": ["r²SCAN single point, 13 runs (10 atoms, 200 k-points): 6 to 15 s each on 4 vCPUs (AMD EPYC), summing to 2.9 min.", "r²SCAN single point, 38 runs (20 atoms, 100 k-points): 5 to 11 s each on 16 vCPUs (AMD EPYC), summing to 5.3 min.", "r²SCAN DFPT permittivity and Born charges with their ground state (10 atoms, 196 k-points, further k-points of its own for the field's response): 8 s on 16 vCPUs (AMD EPYC).", "phonopy, phonon spectrum and thermal properties from given force constants (10 atoms): 7 s on 4 vCPUs (AMD EPYC).", "phonopy, phonon density of states from given force constants (10 atoms): 4 s on 4 vCPUs (AMD EPYC).", "phonopy, phonon dispersion from given force constants (10 atoms): 2 s on 4 vCPUs (AMD EPYC).", "Together these used 1.7 vCPU-hours."]}}